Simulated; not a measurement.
{"formula": "In2SiF6", "space_group": "Fmmm", "property": "surface energy and band edges", "of": {"face": "(0 1 0)", "termination": "2 F, with In2SiF2 at 1.18 Å beneath it as cut"}, "method": {"name": "r²SCAN+rVV10 on a slab, with HSE06 for the band edges that are marked so", "program": "dft", "known_error": "In our tests on ten faces, ionisation energies were on average 0.4 eV off in HSE06 and 0.8 in r²SCAN, and up to 1.1 and 1.7 too low (MgO), and seven faces' affinities 0.3 and 0.4 eV off on average, and up to 0.9 and 1.2; the surface energy is untested."}, "notes": ["Layers, chains or molecules can stay where the learned potential left them, with forces under the limit, so the outer atoms' moves are unsure.", "The cut breaks 10.0 In–F (2.53 Å) bonds per nm², for the two new faces together.", "The slab is bare and stoichiometric. A learned potential (PET-OMat) chose its cut and starting positions, from which r²SCAN+rVV10 relaxed it, with its middle held. A reconstruction may have been missed.", "The remaining notes are on the crystal's structure and ground state.", "The gap of a halide in r²SCAN+rVV10 is typically 25 to 35% too narrow, by our tests."], "structure": {"cell": {"a": 6.041, "b": 7.084, "c": 13.273}, "sites": [["In", "8i", 0, 0, 0.3417], ["Si", "4a", 0, 0, 0], ["F", "8g", 0.2837, 0, 0], ["F", "16m", 0, 0.1666, 0.0906]], "relaxed_in": "r²SCAN+rVV10", "starting_structure": "a guess, made by putting other elements into another crystal's structure, and relaxing or resizing it with learned potentials", "slab": {"atoms": 45, "thickness_A": 17.7, "surface_cell": {"a": 6.04, "b": 7.29, "gamma": 65.5}}}, "values": {"surface_energy_J_per_m2": 0.28, "ionisation_energy_eV": 6.31, "electron_affinity_eV": 3.79, "ionisation_energy_hse06_eV": 6.51, "electron_affinity_hse06_eV": 3.49, "gap_at_face_eV": 2.51, "tensile_surface_stress_averaged_over_directions_N_per_m": 0.1, "outer_atoms_move_out_from_slab_middle_A": {"F": -0.04}}, "ground_state": {"method": "r²SCAN+rVV10", "program": "dft", "energy_above_hull_meV_per_atom": 0, "magnetic_order": "none"}, "notes_on_the_results": {"notes": ["The remaining notes are on the crystal's structure and ground state.", "The crystal's relaxation began in space group C2/m with 9 atoms in the primitive cell, and ended within 0.03 Å of the higher symmetry of space group Fmmm."]}, "run_times": {"this_property": ["The learned potential PET-OMat, first guess at the structure, which DFT may not use (9 atoms): 9 s on 4 vCPUs (Intel Xeon).", "The learned potential PET-OMat, screening and relaxations of candidate slabs, 3 runs (at most 128 atoms): from 85 s (1 face) to 4.8 min (14 faces) on 16 vCPUs, summing to 9.6 min.", "r²SCAN+rVV10 relaxation in a fixed cell, 6 runs (cell with vacuum): from 10 s (18 atoms, 16 k-points, 4 steps) to 2.5 min (81 atoms, 6 k-points, 15 steps) on 16 vCPUs (AMD EPYC), summing to 4.3 min.", "r²SCAN+rVV10 single point, 5 runs: from 12 s (18 atoms, 9 k-points, cell with vacuum) to 18 s (18 atoms, 25 k-points, cell with vacuum) on 4 vCPUs (AMD EPYC), summing to 72 s.", "r²SCAN+rVV10 single point, 6 runs (cell with vacuum): from 10 s (27 atoms, 12 k-points) to 53 s (81 atoms, 8 k-points) on 16 vCPUs (AMD EPYC), summing to 2.2 min.", "r²SCAN+rVV10 single point (9 atoms, 100 k-points): 8 s on 4 vCPUs (AMD EPYC).", "r²SCAN+rVV10 single point with band energies, 3 runs (cell with vacuum): from 16 s (27 atoms, 25 k-points, bands at 24 k-points) to 64 s (81 atoms, 8 k-points, bands at 17 k-points) on 16 vCPUs (AMD EPYC), summing to 1.8 min.", "r²SCAN+rVV10 single point with band energies, 2 runs (9 atoms, bands at 1 k-point): 6 s (48 k-points) and 7 s (72 k-points) on 4 vCPUs (AMD EPYC).", "HSE06 single point with band energies (9 atoms, 72 k-points, bands at 4 k-points): 16 s on 16 vCPUs (AMD EPYC).", "HSE06 single point, 3 runs (cell with vacuum): from 16 s (27 atoms, 4 k-points) to 36 s (54 atoms, 2 k-points) on 16 vCPUs (AMD EPYC), summing to 69 s.", "Together these used 5.3 vCPU-hours.", "These runs were for 3 cuts of its faces together."]}}